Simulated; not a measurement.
{"formula": "CdTe", "space_group": "P6_422", "property": "point defect", "of": {"defect": "interstitial Te"}, "method": {"name": "r²SCAN+rVV10 supercell at one k-point, searched from several starting structures in PBEsol, corrected for its size, and set against HSE06's band edges", "program": "VASP 6.6.1, with our DFT code for the band edges and the permittivity, and pydefect 0.10.1 for the correction"}, "notes": ["Charges from +2 to −2 were calculated, in a supercell of 54 atoms whose images lie 13.0 Å apart. There, at one mean-value k-point, away from Γ, VASP relaxed 20 defect structures with PBEsol, and then, with r²SCAN+rVV10, the best at each charge that the defect held. A relaxation stops, often at its first step in the second functional, once it is predicted to gain under 4 meV more in the first or 8 meV in the second, and that gain is counted. One that runs out of steps may have up to 50 meV left. The size correction (after Kumagai and Oba) uses a static permittivity of 17.2 to 17.9 by axis.", "The remaining notes are on the crystal's structure and ground state.", "A real form can lie above another if it is made at high pressure or temperature. DFT can also misrank two forms, as r²SCAN puts rutile above anatase, and hcp Co above bcc.", "Without spin–orbit coupling, a narrow gap in r²SCAN+rVV10 of a compound of Sb, Te, Hg or Tl can be too wide as well as too narrow."], "caution": "Some of these results are doubtful; see the notes after them.", "structure": {"cell": {"a": 4.526, "c": 10.426}, "sites": [["Cd", "3c", 0.5, 0, 0], ["Te", "3d", 0.5, 0, 0.5]], "relaxed_in": "r²SCAN+rVV10", "starting_structure": "a calculated one from the Materials Project"}, "values": {"host_band_gap_eV": 0.92, "stable_charges": [2, 0], "transition_levels": [{"charges": "+2/0", "above_valence_band_eV": 0.09, "below_conduction_band_eV": 0.83}], "formation_energy_with_fermi_level_at_valence_band_top_eV": {"+2": 0.93, "+1": 1.21, "0": 1.11}, "formation_energy_with_fermi_level_in_mid_gap_eV": 1.11, "growth_for_these_energies": {"favours_the_defect": "most", "chemical_potentials_from_elements_at_0_K_eV": {"Te": -0.03}, "in_equilibrium_with": ["solid CdTe₂ (structure by analogy)"]}, "opposite_growth": {"chemical_potentials_from_elements_at_0_K_eV": {"Te": -0.89}, "in_equilibrium_with": ["elemental Cd"], "adds_to_formation_energy_eV": 0.86}, "capture_of_a_carrier": {"charge_before": 2, "captures": "electron", "zero_phonon_line_eV": 0.64, "relaxation_energy_eV": 0.88, "mean_phonon_energy_meV": 13, "huang_rhys_factor": 66.9, "classical_barrier_to_nonradiative_capture_eV": 0.02, "emission_peak_if_radiative_eV": null, "emission_width_at_300_K_eV": null}}, "ground_state": {"method": "r²SCAN+rVV10", "program": "our DFT code", "energy_above_hull_meV_per_atom": 72, "magnetic_order": "none"}, "notes_on_the_results": {"notes": ["Aligned by the mean electrostatic potential, HSE06's valence-band top lies 0.20 eV below r²SCAN+rVV10's, and its conduction-band bottom 0.10 eV above r²SCAN+rVV10's, whose gap is 0.62 eV with the supercell's settings. These values leave out spin–orbit coupling, which narrows the ground state's gap by 0.09 eV. Unless it is said below, a deep level stays put while those edges move, so its depth changes by that edge's shift.", "The level (+2/0) takes more than one electron at once (negative U), and there the charge +1 lies 0.19 eV higher.", "At a charge of 0, it has 2 Te at 2.87 to 3.50 Å and 4 Cd at 2.91 to 3.11 Å, and one Te atom has moved 1.5 Å away from it. At a charge of +2, it has 3 Te at 2.82 to 2.98 Å and 2 Cd at 3.01 to 3.33 Å, and one Cd atom has moved 1.7 Å away from it.", "From its element at 0 K, whatever else that would form, it costs 0.03 eV less.", "At a charge of +2 the defect can capture an electron from the conduction-band bottom, which frees 0.64 eV. The atoms then move, by 14.3 amu^½ Å in mass-weighted distance, and give 0.88 eV to phonons, which is more than that, so it gives off no light. Of that relaxation, 0.06 eV is the correction for the cell's size, mostly for the ions' polarisation beyond it. The motion and its forces are only those within the cell. By the forces that set off that motion, the phonons' mean energy is 13 meV, and so the Huang–Rhys factor is 67. The two states' parabolas cross 0.02 eV up, which is the classical barrier to capture without light. Any error in HSE06's gap passes into these energies. This capture is at the level (+2/+1), 0.28 eV above the valence-band top and 0.64 eV below the conduction-band bottom. That isn't among the levels above, since the state at a charge of +1 misses being stable by 0.19 eV where it comes nearest. In that state, with one unpaired electron and 55% of the atoms' spin on one Te, it has 2 Te at 2.89 to 2.97 Å and 2 Cd at 2.93 to 3.20 Å, and one Cd atom has moved 1.8 Å away from it. Stiff modes rule the phonons' mean energy, so the Huang–Rhys factor is a lower bound. In our tests in GaN, this method's emission peaks were 0.15 to 0.9 eV too low.", "At a charge of +2 at least one starting structure didn't settle, or rearranged the whole cell, and is left out. That near the valence-band top, and at so high a charge, (+2/0) may not lie in the gap at all, given the error of the correction for the cell's size.", "With the Fermi level at the valence-band top, the formation energy is 3.04 eV at a charge of −1 and 4.77 eV at −2. By these runs those charges are never stable, and in a larger cell the defect may not keep them.", "The level (+2/0) lies inside r²SCAN's own valence band, and would leave the gap if it moved with that edge to HSE06's. Each charge's spin was chosen at a k-point that splits degenerate levels, and in PBEsol unless another came close there, so a higher one may be the true one. Only the nearest neighbours are listed, so longer bonds may be left out.", "The remaining notes are on the crystal's structure and ground state.", "The crystal's relaxation began in space group P3_121 with 6 atoms in the primitive cell, and ended within 0.03 Å of the higher symmetry of space group P6_422.", "The crystal lies 72 meV per atom above another structure of this formula, a measured one (COD 9008840) in space group F-43m."], "on_the_method": {"known_error": "This sort of defect wasn't checked systematically, but donors' levels deeper than 0.1 eV were 0.4 eV from measured ones on average, and anion vacancies' 0.6 eV; formation energies were 0.5 eV off for Schottky and Frenkel pairs, nearly all in halides, and a like calculation of neutral oxygen vacancies was 0.8 eV off."}}, "run_times": {"this_property": ["Our DFT code, r²SCAN single point, 2 runs (6 atoms): 9 s (75 k-points) and 12 s (243 k-points) on 4 vCPUs (AMD EPYC).", "Our DFT code, r²SCAN single point with band energies, 2 runs (6 atoms, 144 k-points): 11 s (bands at 6 k-points) and 19 s (bands at 70 k-points) on 4 vCPUs (AMD EPYC).", "Our DFT code, HSE06 single point with band energies (6 atoms, 72 k-points, bands at 1 k-point): 45 s on 16 vCPUs (AMD EPYC).", "Our DFT code, r²SCAN single point with band energies (6 atoms, 144 k-points, bands at 4 k-points): 11 s on 4 vCPUs (AMD EPYC).", "Our DFT code, r²SCAN DFPT Γ-point phonons, permittivity and Born charges with their ground state (6 atoms, 144 k-points, further k-points of its own for the field's response): 56 s on 16 vCPUs (AMD EPYC).", "pydefect, finite-size charge corrections, 20 runs: 2 to 3 s each on 4 vCPUs (AMD EPYC), summing to 45 s.", "Its runs, timed or not, include those on the perfect crystal, and any on an element, but not those behind its hull of competing phases."]}}